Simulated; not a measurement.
{"material": "amorphous Si₈₄Al₁₆ oxynitride with 10% N", "family": "silicate glasses and oxynitrides", "design": {"base": "Si", "second": "Al", "second_percent": 16, "third": null, "third_percent": 0, "fourth": null, "fourth_percent": 0, "nitrogen": 10}, "nominal_atomic_percent": {"Al": 5.66, "N": 6.46, "O": 58.18, "Si": 29.7}, "method": "One cell of this glass, which learned potentials quenched from the melt and DFT then relaxed. One cell's values scatter about the glass's. Springs kept the hot anions from pairing. So fast a quench leaves more disorder than a real glass has, and the composition may really crystallise or unmix. VASP then calculated the cells in r²SCAN+rVV10 at one k-point, without spin. A cell counts as relaxed if no force is over 0.15 eV/Å. A learned potential proposes how the ions follow a strain or a field, and directions in which it slides are pinned. That can leave one cell's modulus a fifth too high. The moduli are Voigt's averages, an upper bound. Neighbours are counted within 1.32 times the cation's usual distance to its three nearest anions, and their means are over the cations. The mean bond length averages each kind of bond's median. The formation energy is from the elements' crystals and molecules, whose runs had their own cutoff and k-meshes, with no correction. The electrons' responses are plain r²SCAN's. The spectrum is of independent electrons on a finer mesh, with the empty bands raised by HSE06's shift. Tauc's line is fitted where α is 30,000 to 200,000 per cm, and no gap is given where it ends well below the cells' lowest transitions. The index is at 633 nm, from ε∞ in a finite field, with that spectrum's dispersion.", "check_against_measurements": {"summary": "Against measurements on dense films and bulk glasses of oxides and oxynitrides, this method's mean error, and its root-mean-square error in a change, were: density 1% low and 5% (45 cases); Young's modulus 18% low and 21% (29 cases); index 1% high and 3% (34 cases); dielectric constant κ 3% low and 37% (76 cases); Tauc gap 13% low and 23% (31 cases, and 1 with no value). Over amorphous materials of all sorts, they were 1% high and 2% for 50 bond lengths, and 1% high and 13% for 53 coordination numbers. No formation energy or thermal conductivity was compared.", "properties": {"density": {"bar": "met", "least_change_taken_as_resolved": "12%"}, "Young's modulus": {"bar": "missed, with an error in a change of 21% (23% among films), against a bar of 11% and 64% for predicting no change", "least_change_taken_as_resolved": "26%"}, "refractive index": {"bar": "missed, with an error in a change of 4.1% among films, against a bar of 3.5% and 19% for predicting no change", "least_change_taken_as_resolved": "7%"}, "dielectric constant κ": {"bar": "missed, with an error in a change of 37% (45% among films), against a bar of 15% and 90% for predicting no change", "least_change_taken_as_resolved": "45%"}, "Tauc gap": {"bar": "missed, with an error in a change of 23%, against a bar of 9% and 39% for predicting no change", "least_change_taken_as_resolved": "26%"}, "mean bond length": {"bar": "missed, with an error in a change of 2.7% among films, against a bar of 2% and 22% for predicting no change", "least_change_taken_as_resolved": "4%"}, "mean coordination number": {"bar": "missed, with an error in a change of 13% (15% among films), against a bar of 10% and 69% for predicting no change", "least_change_taken_as_resolved": "17%"}}}, "atoms_in_the_cell": {"Al": 6, "N": 6, "O": 58, "Si": 29}, "density_g_per_cm3": 2.2, "youngs_modulus_gpa": 64.897, "mean_coordination": 3.971, "mean_bond_length_angstrom": 1.654, "formation_energy_ev_per_atom": -2.73, "static_dielectric_constant": 4.271, "refractive_index": 1.502, "tauc_gap_ev": 5.416, "bulk_modulus_gpa": 36.056, "shear_modulus_gpa": 27.04, "electronic_dielectric_constant": 2.227, "hse06_gap_between_levels_at_gamma_ev": 4.709, "failures": [], "structure_from_the_learned_potential": {"cubic_cell_side_angstrom": 11.494, "positions_angstrom": {"Al": [[1.987, 10.713, 6.873], [3.606, 1.261, 5.601], [7.949, 11.007, 7.202], [5.138, 3.056, 10.537], [5.85, 7.043, 10.273], [2.836, 1.807, 10.888]], "N": [[4.565, 1.353, 10.625], [2.39, 2.444, 1.103], [2.326, 4.801, 3.818], [7.341, 11.2, 10.82], [10.414, 2.838, 10.398], [10.355, 0.016, 9.935]], "O": [[3.623, 5.049, 1.36], [6.301, 10.754, 6.824], [3.599, 6.779, 7.089], [8.8, 10.576, 3.505], [3.13, 11.489, 1.989], [10.535, 0.782, 4.737], [2.184, 9.065, 6.377], [4.77, 4.328, 3.707], [9.27, 6.298, 4.075], [2.403, 8.601, 3.569], [6.786, 5.694, 4.727], [7.387, 9.505, 1.581], [6.228, 6.976, 8.33], [2.95, 9.137, 0.716], [10.892, 6.06, 1.876], [1.281, 1.337, 10.182], [6.751, 5.968, 11.245], [8.512, 4.172, 0.379], [5.141, 4.777, 7.456], [3.295, 2.972, 5.952], [5.098, 10.624, 0.428], [1.75, 0.446, 5.526], [7.764, 4.94, 7.758], [4.273, 6.853, 3.016], [6.99, 3.062, 4.1], [4.444, 8.35, 5.148], [4.668, 9.457, 2.707], [1.233, 4.826, 0.385], [9.506, 8.253, 2.359], [4.346, 6.338, 9.673], [8.06, 7.209, 6.326], [8.734, 7.212, 8.836], [8.855, 8.908, 10.963], [3.327, 3.628, 10.61], [8.194, 0.835, 8.371], [9.183, 10.449, 6.13], [6.269, 3.351, 9.27], [5.28, 1.208, 5.09], [0.978, 9.954, 10.754], [0.916, 7.428, 0.086], [6.971, 5.055, 2.277], [6.691, 2.771, 6.675], [8.452, 9.931, 8.704], [0.038, 7.628, 3.863], [6.287, 8.613, 10.758], [7.486, 8.248, 3.971], [3.203, 2.039, 3.724], [5.933, 3.525, 0.49], [10.518, 5.598, 10.87], [0.383, 10.173, 4.28], [5.213, 10.82, 9.21], [10.775, 8.875, 9.13], [0.978, 1.003, 3.017], [4.428, 9.079, 7.65], [0.914, 10.798, 8.21], [7.943, 0.948, 5.254], [0.599, 9.319, 1.839], [3.68, 11.484, 7.001]], "Si": [[7.895, 6.877, 4.747], [9.211, 8.632, 9.405], [3.58, 8.3, 6.524], [6.478, 3.887, 7.798], [9.81, 4.168, 11.003], [6.667, 1.961, 5.272], [3.979, 8.318, 3.614], [0.861, 8.928, 3.397], [8.276, 9.175, 2.872], [0.535, 0.28, 4.381], [5.555, 0.014, 10.624], [0.193, 6.043, 0.46], [3.192, 3.572, 4.477], [7.391, 9.539, 11.462], [11.195, 1.463, 10.201], [3.954, 10.199, 1.45], [6.97, 4.7, 0.685], [2.431, 1.412, 2.395], [1.36, 8.953, 0.46], [10.293, 7.013, 3.04], [7.729, 6.55, 7.753], [2.635, 4.04, 0.576], [6.435, 4.503, 3.684], [0.063, 10.269, 9.451], [9.151, 11.411, 4.853], [3.6, 5.397, 2.943], [4.687, 6.172, 8.112], [8.575, 11.42, 9.626], [4.97, 10.594, 7.662]]}}, "structure_relaxed_by_dft": {"cubic_cell_side_angstrom": 11.448, "positions_angstrom": {"Al": [[1.978, 10.667, 6.842], [3.591, 1.248, 5.581], [7.921, 10.941, 7.145], [5.115, 3.047, 10.51], [5.799, 7.029, 10.236], [2.823, 1.818, 10.828]], "N": [[4.54, 1.35, 10.587], [2.387, 2.455, 1.091], [2.322, 4.799, 3.82], [7.32, 11.174, 10.776], [10.308, 2.85, 10.245], [10.308, 0.027, 9.876]], "O": [[3.589, 5.074, 1.345], [6.282, 10.632, 6.765], [3.571, 6.724, 7.04], [8.784, 10.538, 3.478], [3.123, 11.447, 1.962], [10.499, 0.8, 4.724], [2.157, 9.019, 6.344], [4.755, 4.292, 3.681], [9.221, 6.253, 4.064], [2.411, 8.546, 3.558], [6.739, 5.669, 4.735], [7.341, 9.472, 1.581], [6.189, 6.935, 8.299], [2.957, 9.083, 0.716], [10.852, 6.026, 1.863], [1.258, 1.373, 10.137], [6.69, 5.945, 11.205], [8.457, 4.157, 0.35], [5.116, 4.729, 7.462], [3.297, 2.962, 5.944], [5.099, 10.571, 0.42], [1.753, 0.459, 5.505], [7.744, 4.91, 7.736], [4.299, 6.826, 3.029], [6.981, 3.04, 4.097], [4.45, 8.349, 5.156], [4.672, 9.435, 2.711], [1.207, 4.802, 0.348], [9.463, 8.207, 2.344], [4.289, 6.338, 9.642], [8.037, 7.188, 6.318], [8.697, 7.168, 8.832], [8.835, 8.892, 10.935], [3.328, 3.632, 10.551], [8.146, 0.824, 8.301], [9.183, 10.379, 6.102], [6.282, 3.321, 9.273], [5.258, 1.182, 5.06], [0.982, 9.945, 10.726], [0.911, 7.408, 0.07], [6.955, 5.047, 2.284], [6.655, 2.739, 6.666], [8.421, 9.882, 8.66], [0.034, 7.59, 3.862], [6.273, 8.588, 10.697], [7.445, 8.218, 3.963], [3.181, 2.029, 3.716], [5.878, 3.509, 0.53], [10.453, 5.604, 10.799], [0.397, 10.137, 4.279], [5.225, 10.794, 9.156], [10.747, 8.831, 9.1], [0.973, 0.997, 2.987], [4.373, 9.022, 7.669], [0.918, 10.77, 8.18], [7.912, 0.913, 5.269], [0.604, 9.288, 1.842], [3.673, 11.42, 6.963]], "Si": [[7.856, 6.848, 4.742], [9.182, 8.595, 9.38], [3.551, 8.256, 6.511], [6.466, 3.852, 7.793], [9.733, 4.174, 10.895], [6.643, 1.935, 5.261], [3.993, 8.292, 3.619], [0.867, 8.884, 3.398], [8.24, 9.137, 2.86], [0.538, 0.291, 4.361], [5.543, 0.026, 10.578], [0.179, 6.025, 0.437], [3.179, 3.561, 4.467], [7.362, 9.52, 11.418], [11.129, 1.489, 10.11], [3.957, 10.156, 1.444], [6.926, 4.682, 0.695], [2.428, 1.415, 2.37], [1.363, 8.924, 0.46], [10.249, 6.969, 3.032], [7.7, 6.521, 7.738], [2.621, 4.047, 0.555], [6.416, 4.479, 3.683], [0.065, 10.235, 9.418], [9.133, 11.354, 4.836], [3.592, 5.384, 2.936], [4.644, 6.132, 8.088], [8.536, 11.383, 9.57], [4.959, 10.523, 7.624]]}}, "run_times": ["melt and quench on the learned potential PET-MAD-S 1.6 (with VASP's single points, to correct its pressure), 6 runs (99 atoms): 5,184 to 7,441 s each on 4 vCPUs (AMD EPYC).", "r²SCAN+rVV10 relaxation in VASP, 6 runs (99 atoms): 277 to 440 s each on 16 vCPUs (AMD EPYC, Intel Xeon).", "r²SCAN response to a field in VASP, 4 runs (99 atoms): 747 to 1,707 s each on 16 vCPUs (AMD EPYC, Intel Xeon).", "r²SCAN response to a field in VASP (again, by damped steps, as the Born charges had missed their sum rule) (99 atoms): 1,882 s on 16 vCPUs (AMD EPYC).", "r²SCAN+rVV10 force constants in VASP, 4 runs (99 atoms): 494 to 765 s each on 16 vCPUs (AMD EPYC).", "r²SCAN+rVV10 elastic constants in VASP, 6 runs (99 atoms): 658 to 1,264 s each on 16 vCPUs (AMD EPYC, Intel Xeon).", "HSE06 levels in VASP, 4 runs (99 atoms): 141 to 241 s each on 16 vCPUs (AMD EPYC, Intel Xeon).", "r²SCAN optical spectrum in VASP, 4 runs (99 atoms): 470 to 830 s each on 16 vCPUs (AMD EPYC, Intel Xeon)."]}